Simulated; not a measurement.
{"formula": "LiGaGe", "space_group": "P6_3mc", "property": "electric field gradients and quadrupole couplings", "method": {"name": "r²SCAN", "program": "dft", "known_error": "In our tests on 74 crystals, 83 quadrupole couplings of various elements lay typically 10% from the measured ones, and within 25% four times in five, though small ones can be far off."}, "notes": ["The gradients are for atoms at rest. Vzz is the tensor's principal value of largest size. A coupling is the size of eQVzz/h, for the isotope's tabulated quadrupole moment Q (Stone, IAEA, INDC(NDS)-0833, 2021).", "The remaining notes are on the crystal's structure and ground state.", "A real form can lie above another if it is made at high pressure or temperature. DFT can also misrank two forms, as r²SCAN puts rutile above anatase, and hcp Co above bcc."], "caution": "Some of these results are doubtful; see the notes after them.", "structure": {"cell": {"a": 4.171, "c": 6.792}, "sites": [["Li", "2a", 0, 0, 0], ["Ga", "2b", "1/3", "2/3", 0.2009], ["Ge", "2b", "1/3", "2/3", 0.8164]], "relaxed_in": "r²SCAN", "starting_structure": "a measured one from the Crystallography Open Database"}, "values": {"sites": {"Li": {"Vzz_1e21_V_per_m2": 0.03}, "Ga": {"Vzz_1e21_V_per_m2": 1.71, "asymmetry": 0.0, "Vzz_axis": "along c (towards a neighbouring Ge)", "isotope": "69Ga", "quadrupole_coupling_size_MHz": 7.08, "highest_NQR_line_MHz": 3.54}, "Ge": {"Vzz_1e21_V_per_m2": 2.75, "asymmetry": 0.0, "isotope": "73Ge", "quadrupole_coupling_size_MHz": 13.0, "highest_NQR_line_MHz": 2.17}}}, "ground_state": {"method": "r²SCAN", "program": "dft", "energy_above_hull_meV_per_atom": 9, "magnetic_order": "none"}, "notes_on_the_results": {"notes": ["By Löwdin's projections, Ga's p orbital along the axis of Vzz holds 0.73 electrons, and the two across it 0.77 each on average. These counts move charge from anions to cations, so they compare only between sites with like neighbours, and to about 0.03 electron. In our tests an imbalance of under 0.2 electron followed the gradient poorly.", "At Li and Ge, a coarser mesh of k-points may change the gradient by up to a quarter, or by 0.04 × 10²¹ V/m² where it is small.", "At Li the asymmetry comes out as 0.00, and 7Li's coupling and highest NQR line as 0.03 and 0.015 MHz. Only Vzz is given as a value, and it shows only that the gradient is near zero, since in a metal so small a one may be mostly the k-mesh's noise.", "The remaining notes are on the crystal's structure and ground state.", "The crystal lies 9 meV per atom above another structure of this formula, one built by analogy with a form of LiAlGe, in space group F-43m.", "The ground state's bands, in r²SCAN, touch or overlap only slightly, and that functional can close a real gap."]}, "run_times": {"this_property": ["r²SCAN single point with electric field gradients, 2 runs (6 atoms): 27 s (2,250 k-points) and 49 s (4,800 k-points) on 4 vCPUs (AMD EPYC).", "r²SCAN single point (6 atoms, 1,152 k-points): 14 s on 4 vCPUs (AMD EPYC).", "Together these used 6.0 vCPU-minutes."]}}